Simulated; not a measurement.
{"formula": "Ba3MgSb2O9", "space_group": "P6_3/mmc", "property": "the electronic and static permittivities, Born charges and optical vibrations at Γ", "method": {"name": "the dielectric response, starting from the crystal as relaxed in PBE+D3", "program": "our DFT code", "run_in": "PBE+D3", "as_run": ["Our DFT code calculated the response to a field and the vibrations at Γ by perturbation theory in PBE+D3, for the relaxed crystal."], "by_quantity": ["birefringence: PBE+D3, of the electrons alone, at long wavelengths; in size", "refractive index: PBE+D3, of the electrons alone, at long wavelengths"], "in_general": "Perturbation theory gives the electronic permittivity and, except in most magnets, the Born charges. Where it can't take the ground state's functional, another stands in. Harmonic vibrations give the ions' part. Against measurements, r²SCAN's electronic permittivity was typically 5% off (HSE06's 2%), at worst 31% high or 66% low, and the top frequency 3%. Across 120 crystals, r²SCAN's static permittivity was typically 4% off below 20, and 21% above. Our DFT code gives the electrons' response and force constants. A repeat uses VASP. Our own scripts take slopes where runs give only forces or Berry phases, impose symmetry and sum rules, find the modes, and apply Gonze and Lee's formulas."}, "notes": ["Our DFT code calculated the response to a field and the vibrations at Γ by perturbation theory in PBE+D3, for the relaxed crystal."], "values": {"electronic_permittivity": 4.01, "static_permittivity": 20.1, "refractive_index": 2.002, "birefringence": 0.036, "lowest_optical_vibration_at_Γ_in_cm⁻¹": 26, "highest_vibration_at_Γ_without_the_longitudinal_shift_in_cm⁻¹": 748, "highest_vibration_at_Γ_with_the_longitudinal_shift_in_cm⁻¹": 748}, "structure": {"cell": {"a": 5.863, "c": 14.511}, "sites": [["Ba", "2b", 0, 0, 0.25], ["Ba", "4f", "1/3", "2/3", 0.0888], ["Mg", "2a", 0, 0, 0], ["Sb", "4f", "1/3", "2/3", 0.651], ["O", "6h", 0.5162, 0.0324, 0.25], ["O", "12k", 0.1682, 0.3364, 0.5833]], "relaxed_in": "PBE+D3", "starting_structure": "a measured one from the Crystallography Open Database"}, "notes_on_the_results": {"notes": ["Electronic permittivity ε∞, with the ions held: 3.96 in the plane of a and b and 4.10 along c, with a mean of 4.01. Well below the gap and above the vibrations, the mean gives a refractive index of 2.002, and the birefringence is 0.036, with the higher index for a field along c.", "Born charges in e, as means over directions: Ba1 +2.73 (principal values +2.44, +2.88 and +2.88), Ba2 +2.86, Mg +2.61, Sb +3.93 (principal values +3.62, +3.62 and +4.56), O1 −2.06 (principal values −2.37, −2.10 and −1.71), O2 −2.13 (principal values −2.65, −1.87 and −1.86).", "Static permittivity, with the ions free and the cell held: 18.2 in the plane of a and b and 23.7 along c, with a mean of 20.1. Of the 16.1 that the ions add to the mean, 5.72 comes from the vibration at 116 cm⁻¹ (kinetic energy 52% Ba, 24% O and 22% Sb), 3.71 from that at 92 cm⁻¹ (54% Ba, 27% Sb and 19% O) and 1.85 from that at 275 cm⁻¹ (68% O and 24% Sb). The lowest vibration that adds 0.1 or more is at 90 cm⁻¹ (94% Ba), and adds 0.59. The polar vibrations' mean frequency, weighted by what each adds and taken over inverse squares, is 121 cm⁻¹.", "Optical vibrations at Γ, without the longitudinal shift, run from 26 to 748 cm⁻¹, and number 87. The lowest one's kinetic energy is 68% O, 20% Sb and 12% Ba, and the highest one's 95% O. With the field that a long polar wave brings, the polar vibrations reach 729 cm⁻¹ at most, so the highest frequency is still the 748 of one that isn't polar."]}, "run_times": {"this_calculation": ["Our DFT code, PBE+D3 DFPT Γ-point phonons, permittivity and Born charges with their ground state (30 atoms, 50 k-points, 72-point k-mesh for the field's response in a reduced basis): 6.8 min on 16 vCPUs (AMD EPYC)."]}}